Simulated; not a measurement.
{"formula": "KHg2SnBr8", "space_group": "P-1", "property": "relaxed structure and formation energy", "method": {"name": "r²SCAN+rVV10", "program": "dft", "known_error": "On layered crystals in our tests, it missed measured formation enthalpies by 0.08 eV per atom and volumes by 1.9% on average. Its competing phases and elements may have used any of our builds. Put on one zero, their energies agreed within 0.13 meV per atom in nine of ten, but about one magnetic run in fifty ended in another state."}, "notes": ["The values with spin–orbit coupling rest on a further run, with no atom moved and the spins started along c. All the others leave it out.", "The hull is built from a list of measured and predicted phases of these elements, in the same method. Most of those were relaxed by a learned potential and then loosely by DFT, which in a few left the potential's cell as it was.", "A label such as Br1 counts that element's sites, in the structure's order.", "Our list of phases has no other structure of this formula, so none was compared.", "Its gap is called direct or indirect in the zone of the magnetic cell, which is twice as large as the crystal's primitive cell and folds its bands.", "r²SCAN+rVV10 can choose the wrong magnetic order, or give one to a crystal that really has none."], "caution": "Some of these results are doubtful; see the notes after them.", "structure": {"cell": {"a": 6.803, "b": 6.976, "c": 9.208, "alpha": 111.87, "beta": 91.56, "gamma": 100.77}, "sites": [["K", "1a", 0, 0, 0], ["Hg", "2i", 0.4862, 0.2401, 0.7931], ["Sn", "1b", 0, 0, 0.5], ["Br", "2i", 0.0919, 0.7164, 0.2119], ["Br", "2i", 0.1634, 0.804, 0.663], ["Br", "2i", 0.3798, 0.2623, 0.5324], ["Br", "2i", 0.4636, 0.2723, 0.0745]], "relaxed_in": "r²SCAN+rVV10", "before_relaxation": {"source": "a calculated one from the Alexandria database", "space_group": "P-1", "cell": {"a": 6.962, "b": 7.732, "c": 9.481, "alpha": 109.96, "beta": 91.99, "gamma": 97.18}, "sites": [["K", "1a", 0, 0, 0], ["Hg", "2i", 0.4539, 0.2631, 0.7969], ["Sn", "1b", 0, 0, 0.5], ["Br", "2i", 0.156, 0.785, 0.233], ["Br", "2i", 0.2193, 0.8657, 0.6762], ["Br", "2i", 0.3088, 0.3037, 0.5555], ["Br", "2i", 0.423, 0.29, 0.0729]]}}, "values": {"formation_energy_eV_per_atom": -0.799, "energy_above_hull_meV_per_atom": 87, "cohesive_energy_eV_per_atom": 2.28, "band_gap_eV": 0.34, "gap_is_direct": false, "least_direct_gap_eV": 0.39, "density_g_per_cm3": 5.02, "volume_Å3_per_atom": 33.01, "magnetic_order": "antiferromagnetic", "kind_of_order_is_decided_in_this_method": true, "net_moment_μB_per_formula_unit": 0.0, "formation_energy_with_spin_orbit_eV_per_atom": -0.794, "band_gap_with_spin_orbit_eV": 0.33, "dimensions_of_bonding": 2, "is_polar": false, "nearest_neighbours_Å": {"Hg–Br": 2.53, "Sn–Br": 2.71, "K–Br": 3.21}, "neighbours": {"K": "6 Br (2 at 3.21, 2 at 3.27 and 2 at 3.37 Å) [KBr₆ octahedron, angles 72 to 108°]", "Hg": "5 Br at 2.53 to 3.19 Å", "Sn": "6 Br (2 at 2.71, 2 at 2.81 and 2 at 2.83 Å) [SnBr₆ octahedron]", "Br1": "1 Sn at 2.83 Å, 1 Hg at 2.83 Å (Sn–Br–Hg 111°) and 1 K at 3.37 Å", "Br2": "1 Sn at 2.71 Å, 1 Hg at 3.19 Å and 1 K at 3.21 Å", "Br3": "1 Hg at 2.56 Å and 1 Sn at 2.81 Å (Hg–Br–Sn 93°)", "Br4": "2 Hg at 2.53 and 3.10 Å and 1 K at 3.27 Å"}, "shortest_distances_of_other_pairs_Å": {"Hg–Sn": 3.89}, "lowest_mixture_of_other_formulas": [{"formula": "HgBr2", "space_group": "Cmc2_1", "share_of_atoms": 0.5, "formation_energy_eV_per_atom": -0.542, "structure_is_from": "the Materials Project"}, {"formula": "K2SnBr6", "space_group": "P2_1/c", "share_of_atoms": 0.375, "formation_energy_eV_per_atom": -1.362, "structure_is_from": "the Materials Project"}, {"formula": "SnBr2", "space_group": "Pnma", "share_of_atoms": 0.125, "formation_energy_eV_per_atom": -0.832, "structure_is_from": "the Materials Project"}], "energy_above_that_mixture_meV_per_atom": 87}, "notes_on_the_results": {"notes": ["DFT reaches this structure both by itself and after a learned potential has taken the relaxation's first steps. No distortion of lower symmetry was looked for, except any that an order of spins or orbitals brings, so the crystal may be unstable against one.", "The crystal's relaxation moved far from the starting structure.", "Through its 5 Br, Hg shares edges with 1 Hg and 1 Sn, and a corner with 1 Sn. Through its 6 Br, Sn shares edges with 2 Hg, and corners with 2 Hg. That count leaves out K.", "The strongest bonds, judged by their lengths, form layers, and the shortest contact between those is Hg–Br at 3.10 Å.", "The formation energy is relative to bcc K, solid Hg, grey Sn and solid Br₂.", "Spin–orbit coupling changes the gap by at most a third, and on average narrows the direct gaps by under a third of the least one, so the bands are taken not to be inverted by it.", "In r²SCAN+rVV10, a gap as narrow as this crystal's is often half the real one, or less.", "By the formula's charges, its Sn has a partly filled s shell, so in the real crystal those ions may split into two valences, and have no moments. In our tests the lowest forms of BaBiO₃, SrBiO₃ and BiO₂ had two Bi sites and no moments."]}, "run_times": {"relaxation_and_ground_state": ["The learned potential PET-MAD, first guess at the structure, which DFT may not use (12 atoms): 18 s on 4 vCPUs (AMD EPYC).", "r²SCAN+rVV10 single point, 24 runs: from 9 s (12 atoms, 24 k-points, spin-polarised) to 36 s (24 atoms, 36 k-points, spin-polarised, light settings) on 16 vCPUs, summing to 7.8 min.", "r²SCAN+rVV10 relaxation, 6 runs (spin-polarised): from 18 s (12 atoms, 45 k-points, 2 steps) to 5.2 min (24 atoms, 140 k-points, 5 steps) on 16 vCPUs (Intel Xeon), summing to 9.5 min.", "r²SCAN+rVV10 single point with band energies, 4 runs (24 atoms, spin-polarised): from 47 s (16 k-points, bands at 15 k-points) to 3.3 min (140 k-points, bands at 71 k-points) on 16 vCPUs (Intel Xeon), summing to 9.2 min.", "r²SCAN+rVV10+SOC single point with band energies, 2 runs (24 atoms, 16 k-points): 81 s (bands at 15 k-points) and 1.8 min (with a search for the band edges over many further k-points) on 16 vCPUs (Intel Xeon).", "Together these used 7.9 vCPU-hours."]}}